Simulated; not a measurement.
{"formula": "Mn2AgZn9", "space_group": "P4/mmm", "property": "Bader charges", "method": {"name": "r²SCAN, with Bader's analysis of the density", "program": "our DFT code", "known_error": "In our tests on over 100 crystals, our DFT code's and VASP's mean charges of an element differed by 0.01 e in the median, and by about 0.3 e at most, in perchlorates, where our DFT code's match a calculation with all the electrons."}, "notes": ["Sites are numbered by element in the order of the structure's list, and are given only where an element's atoms differ by 0.05 e or more.", "A Bader charge is not an oxidation state: in a salt it's usually smaller, and in an alloy it also counts how the atoms share the space.", "Our own script averages the atoms' charges, and gives any maximum of the density on a bond between two like atoms of a non-metal or metalloid to those atoms.", "Electrons between the atoms, as in an electride, count as an atom's unless the density has a maximum there.", "The remaining notes are on the crystal's structure and ground state.", "r²SCAN can give a metal moments that are too large, or that the real one lacks, and can choose the wrong order."], "caution": "The crystal's structure or ground state is in some doubt; see the notes after the results.", "structure": {"cell": {"a": 3.849, "c": 11.517}, "sites": [["Mn", "2g", 0, 0, 0.3388], ["Ag", "1a", 0, 0, 0], ["Zn", "1c", 0.5, 0.5, 0], ["Zn", "2e", 0, 0.5, 0.5], ["Zn", "2h", 0.5, 0.5, 0.3306], ["Zn", "4i", 0, 0.5, 0.1735]], "relaxed_in": "r²SCAN", "starting_structure": "a calculated one from the Alexandria database"}, "values": {"mean_charges_e": {"Mn": 0.45, "Ag": -0.37, "Zn": -0.06}, "charges_of_unlike_sites_e": {"Zn1": 0.13, "Zn2": -0.14, "Zn3": -0.15, "Zn4": -0.02}, "mean_basin_volumes_Å3": {"Mn": 12.8, "Ag": 17.7, "Zn": 14.1}}, "ground_state": {"method": "r²SCAN", "program": "our DFT code", "energy_above_hull_meV_per_atom": 15, "magnetic_order": "antiferromagnetic"}, "notes_on_the_results": {"notes": ["The remaining notes are on the crystal's structure and ground state.", "Against the structure on which the magnetic orders were first compared, the lowest one's relaxation strains the crystal by up to 3.3%."]}, "run_times": {"this_property": ["Our DFT code, r²SCAN single point with Bader charges (24 atoms, 294 k-points, spin-polarised): 36 s on 16 vCPUs (AMD EPYC)."]}}